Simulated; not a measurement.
{"formula": "NiPtO4", "space_group": "Cmmm", "property": "magnetic moments under pressure", "method": {"name": "r²SCAN+U (U = 2.4 eV on Ni), from cells of slightly less and more volume with the shape and atoms relaxed, at 0 K", "program": "dft", "known_error": "In our tests of r²SCAN on three strongly magnetic metals, the net moment's fall with pressure was within 12% of the measured one in two of them, but three times too small in YFe₂, and in 29 crystals whose d ln m/d ln V was 1 or more, another meta-GGA found no magnetic order in half, and typically differed by a factor of two in the rest."}, "notes": ["The values leave out spin–orbit coupling.", "The remaining notes are on the crystal's structure and ground state.", "The magnetic orders were compared without spin–orbit coupling, which is strong on Pt, and can change which is lowest.", "r²SCAN+U can choose the wrong magnetic order, or give one to a crystal that really has none."], "caution": "The crystal's structure or ground state is in some doubt; see the notes after the results.", "structure": {"cell": {"a": 6.255, "b": 6.547, "c": 3.062}, "sites": [["Ni", "2a", 0, 0, 0], ["Pt", "2c", 0.5, 0, 0.5], ["O", "4h", 0.1945, 0, 0.5], ["O", "4i", 0, 0.31, 0]], "relaxed_in": "r²SCAN+U (U = 2.4 eV on Ni)", "starting_structure": "a calculated one from the Open Quantum Materials Database"}, "values": {"log_moment_slope_with_log_volume": 0.55, "hydrostatic_bulk_modulus_GPa": 175}, "ground_state": {"method": "r²SCAN+U", "program": "dft", "energy_above_hull_meV_per_atom": 41, "magnetic_order": "antiferromagnetic", "kind_of_order_is_decided_in_this_method": false}, "notes_on_the_results": {"notes": ["With 2% less and more volume (steps of 0.02 in ln V), and the shape and atoms relaxed, in the same magnetic order, the pressure changes by +3.72 and −3.29 GPa, which is a bulk modulus of 175 GPa. Each 1% of volume changes a by 0.30%, b by 0.55% and c by 0.15%.", "The integral of the spin density's size, which is 0.52 μB per atom, changes by −1.11% when squeezed and by +1.10% when stretched, so d ln m/d ln V is 0.55.", "The remaining notes are on the crystal's structure and ground state.", "The crystal's relaxation began in space group P2/m with 6 atoms in the primitive cell, and ended within 0.03 Å of the higher symmetry of space group Cmmm.", "The magnetic order is undecided, since the lowest states are too close to rank with confidence.", "In its magnetic order, a distortion shifts atoms by up to 0.04 Å, which is averaged out in the structure that is given.", "The crystal comes out as a metal with its U, which suits insulators: a U favours moments, and an order of charges or orbitals that would open a gap can be missed.", "Spin–orbit coupling takes the ground state's density of states at the Fermi level from 0.11 to 0.14 per eV per atom."]}, "run_times": {"this_property": ["r²SCAN+U relaxation in a fixed cell, 7 runs (24 atoms, 360 k-points, spin-polarised): from 60 s (4 steps) to 3.1 min (7 steps) on 16 vCPUs (AMD EPYC), summing to 13 min."]}}